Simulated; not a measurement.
{"formula": "Ba5Ho8Mn4O21", "space_group": "I4/m", "property": "phonon spectrum", "method": {"name": "harmonic phonons by finite displacements in r²SCAN+U", "program": "Our DFT code for the forces and phonopy 4.13 for the interpolation, with our own scripts for the force constants and sums", "known_error": "In our tests of r²SCAN on magnetic insulators, mostly with a U, the highest optical frequency at Γ, without any longitudinal shift, was typically 1% from the measured one and at worst 35% (17 crystals), and the entropy, which lacks the spins' part, up to 22% too low (4)."}, "notes": ["The force constants are from frozen waves at 8 distinct wavevectors, on a superlattice that is at least 11 Å across.", "Its magnetic state has less symmetry than its space group, as has any distortion that comes with it, which can split modes, and where it makes two kinds of one named point, the softer is listed.", "The LO–TO splitting is from Born charges and ε∞ found by perturbation theory in our DFT code with PBEsol+U, on the crystal as relaxed in PBEsol+U, with a U of 3.9 eV on Mn, so the longitudinal modes and the highest frequency are less sure than the rest.", "The optical frequencies at Γ are without the shift of the longitudinal modes.", "The sums over the modes are given whether or not the crystal survives to each temperature, and leave out anharmonicity, thermal expansion and the spins' part.", "The sums also lack the part of the 4f electrons that are held in the core.", "An instability between the calculated wavevectors could be missed, as could a weak one to a uniform strain.", "The Debye temperature is that of a Debye spectrum with the same mean frequency, and can lie far from the usual one, which rests on the sound waves.", "The dispersion's lines are in the reciprocal axes of the conventional cell, and run from Γ up to the wave that doubles the primitive cell. A point with * is interpolated, which is least sure for the lowest branches, and can make a real mode imaginary. At ζ = 0 the longitudinal modes have their shift for that direction. The moments make some equivalent directions unlike. Each line is only one of those, and its indices don't say which. Only the lowest and the highest modes are listed, and … stands for the rest.", "Wavevectors q are in the reciprocal axes of the conventional cell. After ≡ comes the shortest equivalent one.", "Our tests of these vibrations against measurement had no crystal with a partly filled 4f shell in the core.", "The remaining notes are on the crystal's structure and ground state.", "Ho is calculated as trivalent, with its 4f electrons held in the core, so their moment and levels are left out. Its PAW file is pslibrary's, regenerated with an added f projector that was set by agreement with VASP.", "In our tests on oxides of divalent Mn or Ni, the gap in r²SCAN with a U was mostly too narrow, by up to 1.8 eV.", "r²SCAN+U can choose the wrong magnetic order, or give one to a crystal that really has none."], "caution": "The crystal's structure or ground state is in some doubt; see the notes after the results.", "structure": {"cell": {"a": 13.805, "c": 5.724}, "sites": [["Ba", "2a", 0, 0, 0], ["Ba", "8h", 0.1396, 0.4649, 0], ["Ho", "8h", 0.1699, 0.7521, 0], ["Ho", "8h", 0.3583, 0.5887, 0], ["Mn", "8h", 0.04, 0.2485, 0], ["O", "2b", 0, 0, 0.5], ["O", "8h", 0.0395, 0.6278, 0], ["O", "16i", 0.0489, 0.8227, 0.252], ["O", "16i", 0.1493, 0.2568, 0.2513]], "relaxed_in": "r²SCAN+U (U = 1.7 eV on Mn)", "starting_structure": "a measured one from the Crystallography Open Database"}, "values": {"has_imaginary_modes": false, "highest_frequency_cm-1": 619, "optical_frequencies_at_gamma_cm-1": [68, 68, 77, 77, 78, 78, 80, 82, 88, 91, 91, 97, 97, 97, 100, 104, 106, 106, 113, 113, 115, 121, 122, 126, 132, 135, 136, 143, 146, 146, 148, 148, 148, 158, 162, 162, 169, 169, 171, 176, 185, 185, 185, 185, 186, 189, 192, 199, 217, 221, 221, 221, 238, 238, 244, 244, 247, 247, 251, 257, 263, 270, 273, 273, 279, 279, 284, 288, 299, 304, 306, 306, 306, 324, 324, 338, 338, 342, 342, 353, 363, 371, 392, 392, 397, 397, 400, 400, 427, 427, 449, 451, 451, 461, 461, 466, 469, 476, 490, 490, 494, 504, 504, 557, 570, 577, 577, 588, 604, 610, 610], "highest_longitudinal_frequency_at_gamma_cm-1": 611, "frequencies_at_zone_boundary_cm-1": {"q = (1/2, 1/2, 0)": [38, 44, 46, 55, 74, 76, 78, 80, 81, 84, 84, 87, 89, 89, 90, 96, 96, 97, 98, 102, 107, 111, 114, 115, 121, 125, 126, 127, 132, 135, 136, 138, 143, 150, 154, 155, 159, 160, 164, 166, 167, 175, 177, 180, 181, 182, 188, 192, 193, 194, 200, 218, 220, 223, 234, 235, 237, 239, 243, 251, 252, 255, 266, 267, 269, 272, 278, 279, 280, 284, 286, 291, 292, 306, 316, 317, 330, 331, 342, 346, 350, 354, 371, 373, 378, 380, 397, 402, 403, 403, 412, 430, 434, 449, 451, 452, 454, 469, 472, 478, 489, 490, 490, 497, 519, 527, 563, 572, 573, 581, 598, 602, 612, 613], "q = (0, 0, 1) ≡ (1, 0, 0)": [52, 54, 54, 59, 59, 62, 65, 66, 78, 86, 86, 86, 93, 93, 98, 98, 100, 100, 101, 109, 111, 111, 121, 121, 121, 121, 123, 130, 130, 133, 133, 143, 143, 143, 149, 152, 153, 160, 162, 162, 166, 166, 182, 185, 186, 186, 189, 189, 194, 194, 195, 215, 222, 227, 227, 235, 235, 236, 251, 252, 252, 254, 254, 266, 271, 272, 272, 279, 289, 289, 290, 292, 292, 304, 310, 322, 336, 338, 338, 342, 349, 349, 370, 373, 375, 375, 398, 408, 412, 412, 413, 415, 438, 443, 443, 451, 451, 469, 472, 472, 489, 490, 498, 508, 523, 523, 560, 575, 578, 578, 600, 603, 603, 619], "q = (1/2, 0, 1/2)": [66, 66, 69, 73, 74, 78, 79, 80, 82, 84, 86, 88, 90, 93, 97, 98, 100, 100, 104, 107, 108, 110, 117, 117, 122, 122, 130, 134, 136, 137, 140, 144, 149, 151, 154, 169, 170, 172, 174, 176, 177, 178, 178, 205, 208, 208, 212, 216, 219, 223, 224, 225, 226, 227, 228, 239, 242, 245, 247, 251, 259, 262, 265, 274, 279, 284, 284, 291, 291, 297, 298, 319, 320, 334, 338, 348, 348, 355, 356, 368, 374, 379, 383, 384, 394, 397, 399, 402, 402, 408, 409, 411, 432, 435, 454, 454, 456, 459, 477, 478, 484, 485, 506, 528, 538, 540, 545, 564, 564, 569, 572, 577, 583, 593]}, "dispersion_cm-1": {"(ζ, 0, 0)": {"ζ = 0": [0, 0, 0, 68, 68, 77, 77, 78, 80, 81, 82, 88, 91, 91, 97, 97, 97, 100, "…", 588, 591, 604, 610, 611], "ζ = 1/2*": [30, 32, 60, 61, 68, 68, 69, 77, 80, 81, 85, 88, 89, 90, 92, "…", 580, 599, 602, 608, 616], "ζ = 1": [52, 54, 54, 59, 59, 62, 65, 66, 78, 86, 86, 86, 93, 93, 98, 98, 100, 100, 101, 109, "…", 575, 578, 578, 600, 603, 603, 619]}, "(ζ, ζ, 0)": {"ζ = 0": [0, 0, 0, 68, 68, 77, 77, 78, 80, 81, 82, 88, 91, 91, 97, 97, 97, 100, "…", 588, 591, 604, 610, 611], "ζ = 1/4*": [21, 26, 43, 60, 66, 74, 76, 78, 81, 84, 86, 88, 90, 93, 93, "…", 582, 597, 603, 612, 612], "ζ = 1/2": [38, 44, 46, 55, 74, 76, 78, 80, 81, 84, 84, 87, 89, 89, 90, "…", 581, 598, 602, 612, 613]}, "(0, 0, ζ)": {"ζ = 0": [0, 0, 0, 68, 68, 77, 77, 78, 78, 82, 82, 88, 91, 91, 97, 97, 97, 100, 106, 106, 106, 113, 113, "…", 570, 577, 577, 588, 604, 610, 610], "ζ = 1/2*": [65, 65, 69, 69, 71, 78, 80, 82, 84, 84, 88, 88, 88, 93, 98, 99, 99, 101, 104, 107, 107, 110, "…", 565, 565, 569, 569, 580, 580, 596], "ζ = 1": [52, 54, 54, 59, 59, 62, 65, 66, 78, 86, 86, 86, 93, 93, 98, 98, 100, 100, 101, 109, "…", 575, 578, 578, 600, 603, 603, 619]}}, "density_of_states": {"bin_width_cm-1": 40, "percent_of_modes": [0, 6, 15, 10, 9, 9, 8, 7, 6, 6, 6, 6, 3, 3, 5, 1]}, "mean_frequency_cm-1": 270, "mean_frequency_by_element_cm-1": {"Ba": 100, "Ho": 143, "Mn": 229, "O": 366}, "debye_temperature_of_the_mean_frequency_K": 518, "widest_gap_cm-1": 0, "zero_point_energy_meV_per_atom": 50.2, "vibrational_free_energy_meV_per_atom": {"50 K": 50, "100 K": 47, "200 K": 34, "298 K": 13, "600 K": -94, "1000 K": -292}, "vibrational_entropy_J_per_K_mol_atoms": {"50 K": 2.1, "100 K": 7.3, "200 K": 17.4, "298 K": 25.2, "600 K": 41.1, "1000 K": 53.5}, "isochoric_heat_capacity_J_per_K_mol_atoms": {"50 K": 4.6, "100 K": 10.8, "200 K": 18.0, "298 K": 21.1, "600 K": 23.8, "1000 K": 24.5}, "isochoric_specific_heat_at_298_K_J_per_g_K": 0.313, "mean_on_site_force_constant_N_per_m": {"Ba": 97, "Ho": 245, "Mn": 199, "O": 142}, "rms_displacement_along_one_axis_at_298_K_Å": {"Ba": 0.085, "Ho": 0.063, "Mn": 0.071, "O": 0.086}, "rms_displacement_along_one_axis_at_0_K_Å": {"Ba": 0.037, "Ho": 0.029, "Mn": 0.04, "O": 0.059}, "rms_displacement_by_axis_at_298_K_Å": {"Ba": {"c": 0.083, "perpendicular to c": 0.087}, "Ho": {"c": 0.063, "perpendicular to c": 0.063}, "Mn": {"c": 0.069, "perpendicular to c": 0.072}, "O": {"c": 0.085, "perpendicular to c": 0.087}}}, "ground_state": {"method": "r²SCAN+U", "program": "our DFT code", "energy_above_hull_meV_per_atom": 0, "magnetic_order_without_4f_moments": "antiferromagnetic"}, "notes_on_the_results": {"notes": ["The zone's boundary is listed only where a wave doubles the cell. The softest mode there has 58% of its kinetic energy on Ho, 19% on Ba and 14% on O, and moves the atoms mostly along c.", "The spectrum has no gap wider than 6 cm⁻¹.", "The forces are those of its calculated antiferromagnetic order at 0 K.", "The remaining notes are on the crystal's structure and ground state.", "In rougher runs, whose k-points may differ, another magnetic order lies only 2.2 meV per Mn above the one that is given, and has a gap in r²SCAN+U that is about 0.3 eV narrower."]}, "run_times": {"this_property": ["Our DFT code, r²SCAN+U single point, 529 runs (spin-polarised): from 2.6 min (76 atoms, 48 k-points) to 35 min (152 atoms, 24 k-points) on 16 vCPUs, summing to 102 h.", "Our DFT code, PBEsol+U single point (76 atoms, 12 k-points, spin-polarised): 59 s on 16 vCPUs (Intel Xeon).", "Our DFT code, PBEsol+U single point (76 atoms, 48 k-points, spin-polarised): 3.5 min on 32 vCPUs (Intel Xeon).", "Our DFT code, PBEsol+U relaxation (76 atoms, 12 k-points, spin-polarised, 8 steps): 4.6 min on 16 vCPUs (AMD EPYC).", "Our DFT code, PBEsol+U single point with band energies, 2 runs (76 atoms, 48 k-points, spin-polarised): 7.3 min (bands at 52 k-points) and 7.7 min (bands at 49 k-points) on 16 vCPUs (AMD EPYC).", "Our DFT code, PBEsol+U DFPT permittivity and Born charges with their ground state (76 atoms, 18 k-points, 32-point k-mesh for the field's response in a reduced basis, spin-polarised): 54 min on 32 vCPUs (Intel Xeon).", "phonopy, phonon spectrum and thermal properties from given force constants (38 atoms): 18 s on 4 vCPUs (AMD EPYC).", "phonopy, phonon density of states from given force constants (38 atoms): 7 s on 4 vCPUs (AMD EPYC).", "phonopy, phonon dispersion from given force constants (38 atoms): 2 s on 4 vCPUs (AMD EPYC).", "Together these used 1665 vCPU-hours."]}}